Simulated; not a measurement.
{"formula": "Mg4Cu3Au", "space_group": "P4/mmm", "property": "optical response and colour of a metal", "method": {"name": "r²SCAN", "program": "dft", "known_error": "In our tests on 21 metals, its reflectance near 633 nm missed the measured one by 4 percentage points in the median, but by 19 to 28 in copper, TiN and AuAl₂, and in an earlier test by 38 in VN."}, "notes": ["The spectrum is that of independent particles, without local fields or spin–orbit coupling. The free electrons' damping isn't calculated, but taken as 0.1 eV. The transitions between bands are smeared by 0.1 eV, and their lifetimes, which would smooth peaks and dips, are left out.", "A reflectance is a flat surface's at normal incidence, and the colour is that of its mirror reflection in daylight. They and ε are means over polarisations. The film is free-standing and has that mean ε, and the sunlight is AM1.5G. The sphere is far smaller than the wavelength, and a value for a range is a mean over photon energy. The dip is the lowest clear local minimum from 390 to 750 nm, and its place is only rough.", "r²SCAN puts the filled d bands of Cu too high, so any transitions from them begin too low, in a true metal by some tenths of an eV.", "The lowest plasmon is taken as the first energy at which ε₁ rises through zero with an ε₂ under 2, or under 5 if that zero is sharp. The strongest peak of energy loss can lie far higher. Over 8 eV ε₁ often grazes zero, so the plasmon can be many eV wide, and another zero could have counted. Its energy hasn't been tested against measurement."], "structure": {"cell": {"a": 4.45, "c": 6.374}, "sites": [["Mg", "4i", 0, 0.5, 0.244], ["Cu", "1a", 0, 0, 0], ["Cu", "1b", 0, 0, 0.5], ["Cu", "1c", 0.5, 0.5, 0], ["Au", "1d", 0.5, 0.5, 0.5]], "relaxed_in": "r²SCAN", "starting_structure": "a calculated one from the Alexandria database"}, "values": {"unscreened_plasma_energy_of_free_electrons_eV": 8.1, "least_unscreened_plasma_energy_over_polarisations_eV": 7.99, "polarisation_of_plasmon_and_onset": "none, as they are those of the mean ε", "lowest_plasmon_eV": 11.42, "interband_onset_eV": null, "reflectance_percent": {"450 nm": 81, "550 nm": 82, "633 nm": 79, "650 nm": 79}, "permittivity_at_633_nm": {"ε1": -21, "ε2": 16}, "dip_in_reflectance": {"wavelength_nm": 610, "reflectance_percent": 77}, "interband_ε2": {"0.5 eV": 36, "0.75 eV": 21, "1 eV": 27, "1.25 eV": 20, "1.5 eV": 20, "2 eV": 15, "3 eV": 4.2, "5 eV": 3.4}, "plasmonic_quality_−ε1/ε2_at_633_nm": 1.3, "colour_CIELAB": {"L*": 92, "a*": -3, "b*": -1, "C*": 3}, "sunlight_absorbed_by_an_opaque_piece_percent": 17, "daylight_through_a_10_nm_film_percent": 23, "width_of_hyperbolic_range_eV": 0.0, "absorption_of_a_small_sphere_in_water_um2_per_um3": {"400 to 700 nm": 11, "700 to 1350 nm": 2.4}, "mean_interband_ε2_from_800_to_2500_nm": 23}, "ground_state": {"method": "r²SCAN", "program": "dft", "energy_above_hull_meV_per_atom": 72, "magnetic_order": "none"}, "notes_on_the_results": {"notes": ["The free electrons' plasma energy is 8.10 eV (8.2 across c and 8.0 along c). With the transitions between bands, the lowest plasmon lies at 11.42 eV, where the mean ε₁ rises through zero and ε₂, with the free electrons' part, is 1.2.", "Up to 8 eV, the mean ε₂ of the transitions between bands has a local peak of 4.1 at 4.7 eV. It is already over 1 at 0.3 eV, the lowest energy that is looked at, so no onset is given. A clear window, in which it stays under 1 just above the plasmon, is looked for only where the plasmon lies under 5 eV.", "At 633 nm, depending on the polarisation, it reflects 78% across c and 80% along c, a contrast of 2 points.", "The absorption of a small sphere of it in water has no strong, clear peak between 0.5 and 5 eV, but rises to 151 μm² per μm³ by 5 eV. The sphere's plasmon needs ε₁ near −3.5 and a small ε₂."]}, "run_times": {"this_property": ["r²SCAN single point with independent-particle optics (8 atoms, 490 k-points, 245-point k-mesh for the optics, 100 bands, k·p interpolation between the k-points): 61 s on 4 vCPUs (AMD EPYC)."]}}